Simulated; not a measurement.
{"formula": "Mn3Al2Si3O12", "space_group": "Ia-3d", "property": "relaxed structure and ground state", "method": {"name": "r²SCAN", "program": "dft", "in_general": "The crystal is relaxed with density functional theory in a plane-wave PAW code, using r²SCAN, a meta-GGA functional, with spin. DFT starts from a learned potential's guess (PET-MAD or PET-OMat) where that lies near the starting structure, and from the starting structure too where the guess goes far. A few collinear magnetic orders are tried wherever a moment survives, and the relaxation keeps the starting symmetry unless such an order lowers it. All this is at 0 K, for perfectly ordered crystals, without zero-point energy, spin–orbit coupling, a Hubbard U or long-range dispersion forces."}, "values": {"volume_Å3_per_atom": 9.78, "density_g_per_cm3": 4.2, "formation_energy_eV_per_atom": -2.796, "cohesive_energy_eV_per_atom": 6.04, "band_gap_eV": 3.68, "least_direct_gap_eV": 3.71, "magnetic_order": "antiferromagnetic", "net_spin_moment_μB_per_formula_unit": 0.0, "largest_atomic_spin_moment_μB": 4.32}, "structure": {"cell": {"a": 11.609}, "sites": [["Mn", "24c", 0.125, 0, 0.25], ["Al", "16a", 0, 0, 0], ["Si", "24d", 0.375, 0, 0.25], ["O", "96h", 0.035, 0.0477, 0.6522]], "relaxed_in": "r²SCAN", "starting_structure": "a measured one from the Crystallography Open Database", "before_relaxation": {"space_group": "Ia-3d", "cell": {"a": 11.615}, "sites": [["Mn", "24c", 0.125, 0, 0.25], ["Al", "16a", 0, 0, 0], ["Si", "24d", 0.375, 0, 0.25], ["O", "96h", 0.0348, 0.0479, 0.6523]]}}, "measured": ["Measured at 298 K: a = 11.615 Å (Rodehorst et al., American Mineralogist 87, 542, 2002; COD 9002692). The relaxed volume is 0.1% smaller. In the measured cell, the relaxed fractional coordinates put every atom within 0.01 Å of its measured place."], "notes_on_the_results": {"notes": ["Relaxed Mn₃Al₂Si₃O₁₂: space group Ia-3d, 80 atoms in the primitive cell, 9.78 Å³ per atom, 4.20 g/cm³", "Neighbours: Mn has 8 O (4 at 2.25 and 4 at 2.40 Å). Al has 6 O at 1.90 Å [AlO₆ octahedron]. Si has 4 O at 1.64 Å [SiO₄ tetrahedron, angles 101 to 114°]. O has 1 Si at 1.64 Å, 1 Al at 1.90 Å (Si–O–Al 133°) and 2 Mn at 2.25 and 2.40 Å. The shortest Mn–Si distance is 2.90 Å, Mn–Al 3.24 Å, Al–Si 3.24 Å, Mn–Mn 3.55 Å and Si–Si 3.55 Å.", "Formation energy: −2.796 eV per atom, from antiferromagnetic δ-Mn (space group Im-3m, lower in r²SCAN than its usual form), fcc Al (space group Fm-3m), Si (space group Fd-3m) and O₂ molecules.", "Magnetism: antiferromagnetic, with no net moment. Spins are opposed in 2/3 of the Mn–Mn pairs at 3.55 Å. The moments within atomic spheres, whose radii are about 0.4 of each atom's shortest bond and so grow with it, are Mn ±4.32; O ±0.04 and 0.00 μB.", "This is the lowest state found from 21 collinear starts. On the structure relaxed from parallel spins, rougher runs with fewer k-points give the states these energies in meV per Mn, by the share of Mn–Mn pairs that are opposed: this order (2/3 at 3.55 Å, 1/3 at 5.43 Å, 2/3 at 5.80 Å and 2/3 at 6.49 Å), −6.1; 2/3 at 3.55 Å, 1/3 at 5.43 Å, all at 5.80 Å and half at 6.49 Å, −6.1; 2/3 at 3.55 Å, 5/12 at 5.43 Å, 2/3 at 5.80 Å and half at 6.49 Å, −5.6; 2/3 at 3.55 Å, 1/3 at 5.43 Å, 2/3 at 5.80 Å and 1/3 at 6.49 Å, −5.5; parallel, 0. With the full k-points, and relaxed only where that promised a gain, this state lies 6.1 meV per Mn below parallel spins. Relaxing this order promised next to no gain, so its structure is the one to which the parallel start relaxed. The list leaves out further states, from −5.2 up.", "Band gap (r²SCAN): 3.68 eV, indirect, from H to Γ. The least direct gap is 3.71 eV, at Γ."]}, "run_times": {"this_calculation": ["The learned potential PET-OMat, first guess at the structure, which DFT may not use (80 atoms): 19 s on 4 vCPUs (Intel Xeon).", "r²SCAN single point, 24 runs (spin-polarised): from 10 s (80 atoms, 2×2×2 k-mesh, light settings) to 68 s (80 atoms, 4×4×4 k-mesh) on 16 vCPUs, summing to 9.7 min.", "r²SCAN single point, 2 runs (80 atoms, 2×2×2 k-mesh, spin-polarised, light settings): 30 s each on 4 vCPUs (AMD EPYC).", "r²SCAN relaxation (80 atoms, 3×3×3 k-mesh, spin-polarised, 5 steps): 36 s on 16 vCPUs (AMD EPYC).", "r²SCAN single point with band energies, 2 runs (80 atoms, 4×4×4 k-mesh, spin-polarised): 95 s (bands at 17 k-points) and 96 s (bands at 14 k-points) on 16 vCPUs (AMD EPYC).", "Together these used 3.7 vCPU-hours."]}}